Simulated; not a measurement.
{"material": "amorphous SiO₂/largely crystalline HfO₂ with an oxide layer of Ba", "family": "dipole layers between amorphous silica and largely crystalline hafnia", "design": {"dopant": "Ba", "codopant": null, "share": 50}, "added_cations_1e14_per_cm2": {"Ba": 7.26}, "method": "Learned potentials made this structure. NEP89 quenched the two films, and PET-MAD relaxed them, and then, with every mass set to 25 u, melted the middle of the stack at 5000 K, held it at 3200 K for 4.5 ps, cooled it to 1400 K in 9 ps and then to 100 K, and relaxed it. r²SCAN at 500 eV (PAW, Γ point, dipole correction) then relaxed it for up to 12 steps, towards 0.12 eV/Å. Atoms tagged 0 stayed where the potentials put them, and those tagged 2 moved as one body. The undoped stacks' and crystalline oxides' values were calculated beforehand in the DFT code, with the same PAW files. A threshold shift is the vacuum step of a blank, which is the same stack with a layer of HfO₂, less this stack's.", "check_against_measurements": "This method missed its check: for six elements, differences between mean shifts were 0.32 V off, where 0.25 was allowed and predicting no change gives 0.44. That supports a large change's direction, and not its size. The other quantities are unchecked. No measured shift was compared for Ba.", "limits": "There is no silicon channel, gate metal or fixed charge, and the layer was put at the interface by hand. The potentials have no explicit long-range electrostatics. PET-MAD's energies favour large dipoles more than r²SCAN's do, so it probably exaggerates differences between layers. The slab's free faces can set its gap. The melt's height is fixed by an assumed volume for each oxide, which the added thickness mostly repeats.", "note": "This is one small glass. Its step scatters from glass to glass by 0.6 to 1.2 V, depending on the layer, so only the mean of many is a prediction. A state's shares are as the DFT code divides it among the atoms, and another division would give other shares.", "zero_of_the_shifts": "The blank only adds HfO₂ to HfO₂, which should shift nothing, yet its vacuum step lies 0.26 ± 0.05 V from that of the stack with no layer, for an unknown cause. So the zero of these shifts is unsure by about that much, and those from the blank were mostly more negative than the measured ones.", "threshold_shift_of_all_cells_V": {"mean": -1.329, "standard_error": 0.079, "cells": 126, "mean_from_the_stack_with_no_layer": -1.066}, "r2SCAN": {"vacuum_step_hafnia_less_silica_eV": -0.061, "slab_gap_eV": 3.764, "highest_filled_state_shares": {"O": 0.95, "Si": 0.01, "Hf": 0.01, "Ba": 0.03}, "lowest_empty_state_shares": {"O": 0.71, "Si": 0.26, "Hf": 0.0, "Ba": 0.02}, "threshold_shift_V": -1.215, "largest_force_left_eV_per_angstrom": 0.845, "dopants": {"Ba": {"effective_coordination_number": 6.1, "oxygen_bond_angstrom": 2.752, "share_of_its_oxygens_on_Si": 0.59, "share_of_its_oxygens_on_Hf": 0.53}}, "Si_O_Si_bridges": 42, "oxygens_on_one_Si": 12, "O_O_bonds": 0}, "structure_from_the_learned_potentials": {"cell_angstrom": [10.5, 10.5, 30.0], "elements": "O O O O O O Si O Si Si Si O O O O O Si Si Si O O O O O O Si Si Si O O O Si O O O O Si O O O O Si O O O O Si Si O O Si Si O O Si O O O O O Si Si Si Si O O O Si O O O Si O O Hf O O Hf Hf Hf O O O Hf O O O O Hf O O O Hf O O Hf O O O O Hf O Hf O O Hf O O O O O O Hf Hf Hf O Hf Hf O O O Hf Hf O Hf O O O Hf O Hf O O O O O O O O Hf Hf O O Hf Ba Ba O Ba O O O O Ba Ba Ba O O O Ba Ba", "tags": "0100011001001011101011011001110111101000011011110111000011000001101010102222111211211221221221212221112212222111221111111222111212112121212222111111111111111111", "positions_angstrom": [[2.609, 7.785, 8.422], [5.233, 5.214, 11.876], [5.663, 5.964, 8.639], [4.306, 8.141, 6.473], [8.296, 1.01, 6.31], [4.758, 9.374, 12.579], [9.15, 3.242, 11.435], [8.242, 5.737, 7.634], [5.286, 4.387, 8.572], [0.064, 8.786, 11.546], [10.488, 8.053, 6.587], [6.395, 3.799, 7.563], [3.386, 4.031, 13.4], [2.153, 3.563, 5.854], [5.383, 3.615, 9.957], [9.826, 9.817, 10.557], [4.228, 5.468, 13.195], [8.825, 5.439, 6.147], [1.24, 7.374, 9.219], [3.838, 4.085, 7.91], [7.043, 0.059, 13.412], [0.764, 4.785, 15.792], [0.274, 1.742, 6.143], [7.593, 3.749, 11.294], [3.885, 1.647, 14.434], [6.728, 1.001, 6.64], [0.624, 3.317, 6.388], [3.933, 2.468, 13.094], [7.682, 6.769, 9.952], [9.312, 1.836, 10.631], [6.477, 1.127, 8.268], [5.333, 0.562, 9.319], [10.061, 6.662, 17.359], [5.982, 0.33, 10.761], [5.435, 2.699, 12.46], [6.797, 8.0, 7.658], [0.88, 4.228, 9.456], [1.538, 8.068, 6.07], [9.853, 0.628, 8.338], [2.889, 5.972, 6.398], [6.051, 10.086, 6.216], [0.134, 6.289, 15.865], [1.325, 0.933, 10.051], [4.785, 4.361, 5.494], [9.357, 6.367, 14.805], [2.124, 3.384, 10.063], [2.625, 1.855, 10.357], [10.209, 0.728, 9.902], [9.567, 6.902, 5.85], [1.341, 5.787, 9.451], [6.231, 9.952, 12.202], [7.923, 7.313, 11.489], [9.976, 4.324, 5.818], [4.895, 9.647, 8.538], [7.15, 6.618, 8.451], [6.222, 2.207, 5.656], [3.163, 6.582, 12.738], [1.327, 8.122, 10.646], [7.487, 4.775, 5.384], [0.604, 3.731, 7.942], [3.409, 4.463, 6.376], [5.507, 8.925, 7.22], [6.265, 3.812, 5.943], [6.0, 3.821, 11.451], [3.893, 1.347, 9.451], [0.049, 7.833, 8.239], [10.102, 4.24, 10.456], [2.859, 7.511, 6.838], [0.535, 9.296, 12.95], [9.984, 9.557, 6.238], [7.014, 8.645, 11.494], [9.77, 0.587, 6.731], [8.887, 3.56, 22.602], [1.894, 8.811, 22.608], [7.138, 10.224, 23.087], [3.638, 1.165, 24.616], [0.184, 4.363, 20.852], [3.51, 0.755, 19.061], [2.051, 3.42, 20.457], [5.389, 2.312, 24.19], [9.967, 7.067, 20.3], [3.845, 1.414, 17.312], [3.643, 8.856, 24.567], [0.154, 0.415, 18.759], [5.116, 5.82, 14.465], [1.891, 6.089, 22.799], [7.14, 6.415, 24.611], [1.139, 7.436, 15.334], [7.139, 4.974, 23.086], [1.89, 3.561, 22.604], [9.238, 1.669, 19.615], [5.393, 3.558, 22.603], [3.639, 10.224, 23.09], [7.074, 7.604, 20.318], [8.889, 8.809, 22.605], [7.217, 6.235, 14.692], [0.141, 6.415, 24.613], [5.388, 0.837, 22.801], [7.14, 1.166, 24.611], [10.479, 0.688, 16.891], [0.224, 5.793, 19.036], [1.836, 7.168, 19.174], [8.889, 2.312, 24.187], [3.641, 3.607, 24.561], [3.615, 4.803, 20.999], [1.892, 7.56, 24.191], [1.89, 0.839, 22.8], [0.139, 1.167, 24.614], [3.642, 6.413, 24.612], [0.189, 9.783, 20.893], [9.12, 4.49, 18.752], [8.88, 9.656, 18.811], [0.14, 10.226, 23.089], [3.64, 4.974, 23.085], [8.768, 8.616, 20.55], [4.872, 7.59, 18.711], [5.421, 3.701, 20.411], [3.616, 6.217, 19.406], [7.157, 4.704, 20.974], [3.7, 7.5, 20.942], [7.455, 1.019, 17.089], [5.39, 7.561, 24.187], [1.89, 2.312, 24.189], [0.139, 8.857, 24.565], [5.389, 8.712, 20.38], [3.576, 10.016, 20.919], [1.981, 9.862, 18.825], [8.89, 0.836, 22.799], [1.98, 8.703, 20.503], [5.388, 8.809, 22.602], [7.372, 0.667, 18.986], [7.181, 10.085, 20.96], [5.39, 6.086, 22.797], [7.09, 7.872, 15.729], [7.137, 8.858, 24.561], [7.31, 4.749, 15.915], [7.14, 3.608, 24.563], [5.438, 10.318, 19.007], [0.137, 3.608, 24.56], [0.14, 4.976, 23.086], [8.89, 7.561, 24.19], [8.891, 6.088, 22.799], [1.543, 1.835, 19.398], [8.73, 3.474, 20.375], [5.646, 0.067, 15.691], [9.098, 3.013, 15.973], [9.688, 3.341, 12.912], [2.704, 8.967, 14.125], [7.518, 6.325, 12.653], [2.04, 4.665, 18.865], [4.999, 4.768, 18.79], [9.539, 7.517, 11.635], [0.646, 5.466, 12.969], [7.123, 6.278, 18.044], [4.391, 7.683, 10.736], [6.86, 2.46, 19.796], [3.005, 1.806, 11.919], [3.89, 2.34, 20.294], [9.301, 9.266, 15.411], [3.246, 3.605, 16.331]]}, "structure_after_r2SCAN": {"cell_angstrom": [10.5, 10.5, 30.0], "elements": "O O O O O O Si O Si Si Si O O O O O Si Si Si O O O O O O Si Si Si O O O Si O O O O Si O O O O Si O O O O Si Si O O Si Si O O Si O O O O O Si Si Si Si O O O Si O O O Si O O Hf O O Hf Hf Hf O O O Hf O O O O Hf O O O Hf O O Hf O O O O Hf O Hf O O Hf O O O O O O Hf Hf Hf O Hf Hf O O O Hf Hf O Hf O O O Hf O Hf O O O O O O O O Hf Hf O O Hf Ba Ba O Ba O O O O Ba Ba Ba O O O Ba Ba", "tags": "0100011001001011101011011001110111101000011011110111000011000001101010102222111211211221221221212221112212222111221111111222111212112121212222111111111111111111", "positions_angstrom": [[2.609, 7.785, 8.422], [5.313, 5.149, 11.809], [5.663, 5.964, 8.639], [4.306, 8.141, 6.473], [8.296, 1.01, 6.31], [4.877, 9.502, 12.806], [9.239, 3.246, 11.454], [8.242, 5.737, 7.634], [5.286, 4.387, 8.572], [0.095, 8.86, 11.548], [10.488, 8.053, 6.587], [6.395, 3.799, 7.563], [3.428, 3.926, 13.287], [2.153, 3.563, 5.854], [5.442, 3.557, 9.912], [9.811, 9.791, 10.494], [4.266, 5.357, 13.093], [8.825, 5.439, 6.147], [1.24, 7.349, 9.203], [3.838, 4.085, 7.91], [7.388, -0.095, 13.259], [1.017, 4.974, 16.101], [0.274, 1.742, 6.143], [7.66, 3.636, 11.278], [3.968, 1.571, 14.317], [6.728, 1.001, 6.64], [0.624, 3.317, 6.388], [3.974, 2.379, 12.977], [7.837, 6.763, 9.894], [9.477, 1.84, 10.672], [6.477, 1.127, 8.268], [5.353, 0.541, 9.313], [10.205, 6.833, 17.353], [5.987, 0.247, 10.75], [5.479, 2.606, 12.36], [6.797, 8.0, 7.658], [0.9, 4.22, 9.451], [1.538, 8.068, 6.07], [9.853, 0.628, 8.338], [2.889, 5.972, 6.398], [6.051, 10.086, 6.216], [0.216, 6.398, 15.85], [1.386, 0.837, 9.958], [4.785, 4.361, 5.494], [9.409, 6.11, 14.855], [2.12, 3.332, 10.04], [2.638, 1.805, 10.296], [10.26, 0.698, 9.882], [9.567, 6.902, 5.85], [1.387, 5.768, 9.428], [6.323, 9.9, 12.2], [7.955, 7.272, 11.448], [9.976, 4.324, 5.818], [4.895, 9.647, 8.538], [7.15, 6.618, 8.451], [6.222, 2.207, 5.656], [3.201, 6.454, 12.657], [1.282, 8.082, 10.637], [7.487, 4.775, 5.384], [0.604, 3.731, 7.942], [3.409, 4.463, 6.376], [5.507, 8.925, 7.22], [6.265, 3.812, 5.943], [6.069, 3.758, 11.397], [3.93, 1.347, 9.41], [0.049, 7.833, 8.239], [10.129, 4.272, 10.454], [2.859, 7.511, 6.838], [0.676, 9.496, 12.849], [9.984, 9.557, 6.238], [6.889, 8.488, 11.458], [9.77, 0.587, 6.731], [9.438, 3.258, 22.092], [2.445, 8.509, 22.098], [7.688, 9.922, 22.577], [4.188, 0.863, 24.106], [0.724, 4.144, 20.337], [3.977, 0.405, 18.712], [2.594, 3.111, 19.987], [5.94, 2.01, 23.68], [11.004, 6.984, 19.938], [4.209, 0.947, 16.892], [4.194, 8.554, 24.057], [0.683, 0.126, 18.262], [5.18, 5.642, 14.367], [2.441, 5.787, 22.289], [7.691, 6.113, 24.101], [1.02, 7.567, 15.086], [7.69, 4.672, 22.575], [2.441, 3.259, 22.094], [9.775, 1.448, 19.001], [5.943, 3.256, 22.093], [4.189, 9.922, 22.58], [7.696, 7.323, 19.912], [9.44, 8.507, 22.095], [7.274, 5.993, 14.494], [0.692, 6.113, 24.103], [5.939, 0.535, 22.291], [7.69, 0.864, 24.101], [11.165, 0.346, 16.34], [0.831, 5.518, 18.514], [2.478, 6.834, 18.422], [9.439, 2.01, 23.676], [4.191, 3.305, 24.051], [4.169, 4.497, 20.504], [2.442, 7.258, 23.681], [2.44, 0.537, 22.29], [0.69, 0.865, 24.104], [4.192, 6.111, 24.102], [0.711, 9.59, 20.399], [9.674, 4.239, 18.266], [9.44, 9.412, 18.328], [0.69, 9.924, 22.579], [4.19, 4.672, 22.575], [9.395, 8.318, 20.045], [5.481, 7.269, 18.293], [5.966, 3.376, 19.94], [4.174, 5.906, 18.912], [7.702, 4.416, 20.447], [4.145, 7.178, 20.434], [7.93, 0.634, 16.598], [5.941, 7.259, 23.677], [2.44, 2.01, 23.679], [0.689, 8.555, 24.054], [5.922, 8.411, 19.914], [4.127, 9.667, 20.44], [2.457, 9.494, 18.357], [9.44, 0.534, 22.289], [2.347, 8.241, 19.978], [5.938, 8.507, 22.092], [7.904, 0.367, 18.519], [7.792, 9.796, 20.448], [5.941, 5.784, 22.286], [7.165, 7.661, 15.461], [7.688, 8.556, 24.051], [7.334, 4.394, 15.601], [7.69, 3.306, 24.053], [5.971, 10.008, 18.557], [0.687, 3.306, 24.05], [0.69, 4.674, 22.576], [9.441, 7.259, 23.68], [9.441, 5.786, 22.289], [2.068, 1.487, 18.99], [9.285, 3.195, 19.871], [5.878, -0.433, 15.487], [9.384, 2.956, 15.686], [9.799, 3.389, 12.923], [2.397, 9.828, 14.764], [7.657, 6.149, 12.515], [2.6, 4.316, 18.41], [5.532, 4.418, 18.307], [9.517, 7.652, 11.806], [0.762, 5.612, 12.98], [7.654, 5.971, 17.729], [4.201, 7.901, 10.938], [7.413, 2.186, 19.274], [3.013, 1.702, 11.852], [4.42, 2.036, 19.834], [9.286, 9.235, 15.005], [4.103, 3.435, 16.176]]}, "run_times": ["melt and quench of 2 cells with the learned potential PET-MAD, 64 runs (160 atoms): 2,282 to 7,462 s each on 4 vCPUs (AMD EPYC, Intel Xeon).", "r²SCAN relaxation, 126 runs (160 atoms): 100 to 864 s each on 16 vCPUs (AMD EPYC, Intel Xeon).", "HSE06 single point, 4 runs (160 atoms): 441 to 710 s each on 16 vCPUs (AMD EPYC, Intel Xeon)."]}